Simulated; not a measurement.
{"formula": "AlPO4", "space_group": "C222_1", "property": "electric field gradients and quadrupole couplings", "method": {"name": "r²SCAN", "program": "dft", "known_error": "In our tests on 74 crystals, 83 quadrupole couplings of various elements lay typically 10% from the measured ones, and within 25% four times in five, though small ones can be far off."}, "notes": ["The gradients are for atoms at rest. Vzz is the tensor's principal value of largest size. A coupling is the size of eQVzz/h, for the isotope's tabulated quadrupole moment Q (Stone, IAEA, INDC(NDS)-0833, 2021). A site's number counts its element's sites in the structure's order.", "The remaining notes are on the crystal's structure and ground state.", "The gap in r²SCAN is typically 20 to 30% too narrow, by our tests."], "caution": "The crystal's structure or ground state is in some doubt; see the notes after the results.", "structure": {"cell": {"a": 7.096, "b": 7.111, "c": 6.996}, "sites": [["Al", "4a", 0.1974, 0, 0], ["P", "4b", 0, 0.3043, 0.25], ["O", "8c", 0.0541, 0.1828, 0.0784], ["O", "8c", 0.1662, 0.4286, 0.3067]], "relaxed_in": "r²SCAN", "starting_structure": "a calculated one from the Materials Project"}, "values": {"sites": {"Al": {"Vzz_1e21_V_per_m2": -0.33, "asymmetry": 0.77, "Vzz_axis": "at 45° to its shortest bond (to O)", "isotope": "27Al", "quadrupole_coupling_size_MHz": 1.19, "highest_NQR_line_MHz": 0.326}, "P": {"Vzz_1e21_V_per_m2": 0.48, "asymmetry": 0.65}, "O1": {"Vzz_1e21_V_per_m2": 10.5, "asymmetry": 0.13, "isotope": "17O", "quadrupole_coupling_size_MHz": 6.49, "highest_NQR_line_MHz": 1.94}, "O2": {"Vzz_1e21_V_per_m2": 10.4, "asymmetry": 0.11, "isotope": "17O", "quadrupole_coupling_size_MHz": 6.47, "highest_NQR_line_MHz": 1.94}}}, "ground_state": {"method": "r²SCAN", "program": "dft", "energy_above_hull_meV_per_atom": 8, "magnetic_order": "none"}, "notes_on_the_results": {"notes": ["By Löwdin's projections, Al's p orbital along the axis of Vzz holds 0.36 electrons, and the two across it 0.36 each on average. These counts move charge from anions to cations, so they compare only between sites with like neighbours, and to about 0.03 electron. In our tests an imbalance of under 0.2 electron followed the gradient poorly.", "The remaining notes are on the crystal's structure and ground state.", "The crystal lies 8 meV per atom above another structure of this formula, a measured one (COD 9010367) in space group P3_121."]}, "run_times": {"this_property": ["r²SCAN single point with electric field gradients (12 atoms, 216 k-points): 11 s on 4 vCPUs (AMD EPYC).", "r²SCAN single point (12 atoms, 216 k-points): 17 s on 4 vCPUs (AMD EPYC).", "Together these used 1.9 vCPU-minutes."]}}